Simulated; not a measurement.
{"formula": "C9H17B9FeO2", "space_group": "P-1", "property": "orbital make-up of the electronic states", "method": {"name": "r²SCAN+rVV10, with Löwdin's projections of the states", "program": "our DFT code", "known_error": "In our tests on 61 crystals, our DFT code and VASP agreed within 0.05 eV on a centre and 1 point on a share nine times in ten, but another choice of orbitals often changes a share by 10 to 60% of itself, and typically moves a centre by 0.1 eV, or by 0.3 for an early metal's d and 0.7 for a metal's p."}, "notes": ["Our DFT code projects the states on free atoms' orbitals, made orthogonal by Löwdin's method, and our own script averages over energy, so counts and shares are approximate.", "A shell's centre is the mean energy of the middle 80% of its filled states, over all its element's atoms, and its marks are the means around their 10% and 90% points. Its count includes its share of the bonds, so a formally empty shell has one too.", "What a shell has below the lowest energy that is counted, as in the 2s bands of N, O and F, is left out, so its count can be short.", "Energies are from the valence-band top, and states are counted down to −12 eV. A shell may have gaps between its marks, so its centre is a mean and needn't be a level. Weight in a distant band can pull a mark far out, and the centre too.", "The shares of the highest filled and the lowest empty state are means over any states that are degenerate with them. Those within 0.3 eV can differ, since a flatter band nearby can outweigh that state.", "The rest of the states lies in shells that aren't named, such as most elements' outer s, or in no orbital, as between the atoms. Most metals' empty p shells aren't projected on, so their neighbours' counts and shares take in part of that weight.", "The remaining notes are on the crystal's structure and ground state.", "In a crystal of molecules, the gap in r²SCAN+rVV10 was typically 35 to 45% narrower than by G₀W₀ in our tests."], "structure": {"cell": {"a": 6.743, "b": 9.726, "c": 11.378, "alpha": 85.68, "beta": 77.86, "gamma": 73.46}, "sites": [["Fe", "2i", 0.1372, 0.1741, 0.2512], ["H", "2i", 0.0102, 0.4659, 0.1788], ["H", "2i", 0.1231, 0.6048, 0.5915], ["H", "2i", 0.0951, 0.8389, 0.1793], ["H", "2i", 0.1563, 0.3237, 0.6744], ["H", "2i", 0.1784, 0.3645, 0.9335], ["H", "2i", 0.1806, 0.6228, 0.3108], ["H", "2i", 0.2095, 0.2066, 0.4851], ["H", "2i", 0.2611, 0.0605, 0.8397], ["H", "2i", 0.3149, 0.0579, 0.1644], ["H", "2i", 0.3258, 0.8414, 0.4025], ["H", "2i", 0.4204, 0.3222, 0.1121], ["H", "2i", 0.3886, 0.5357, 0.7282], ["H", "2i", 0.3702, 0.5941, 0.0755], ["H", "2i", 0.4304, 0.6435, 0.4804], ["H", "2i", 0.4669, 0.0536, 0.5866], ["H", "2i", 0.4433, 0.8799, 0.0026], ["H", "2i", 0.462, 0.8406, 0.6986], ["B", "2i", 0.3199, 0.2849, 0.7076], ["B", "2i", 0.3309, 0.3095, 0.8609], ["B", "2i", 0.3467, 0.941, 0.2287], ["B", "2i", 0.3783, 0.1337, 0.8076], ["B", "2i", 0.4189, 0.6627, 0.1407], ["B", "2i", 0.4355, 0.7025, 0.3844], ["B", "2i", 0.4431, 0.4094, 0.7445], ["B", "2i", 0.4602, 0.8326, 0.1003], ["B", "2i", 0.4903, 0.8773, 0.3457], ["C", "2i", -0.0061, 0.189, 0.1365], ["C", "2i", 0.0115, 0.9272, 0.6564], ["C", "2i", 0.035, 0.3562, 0.3568], ["C", "2i", 0.106, 0.394, 0.2352], ["C", "2i", 0.2105, 0.2574, 0.3974], ["C", "2i", 0.2464, 0.8155, 0.2063], ["C", "2i", 0.2984, 0.6812, 0.2875], ["C", "2i", 0.3224, 0.3178, 0.1995], ["C", "2i", 0.3855, 0.2342, 0.3004], ["O", "2i", 0.1046, 0.7995, 0.936], ["O", "2i", 0.1138, 0.991, 0.5958]], "relaxed_in": "r²SCAN+rVV10", "starting_structure": "a measured one from the Crystallography Open Database"}, "values": {"filled_shells": {"Fe 3d": {"electrons_per_atom": 6.8, "centre_eV": -2.2, "lower_mark_eV": -6.3, "upper_mark_eV": -0.8}, "H 1s": {"electrons_per_atom": 0.8, "centre_eV": -4.86, "lower_mark_eV": -8.9, "upper_mark_eV": -2.0}, "B 2p": {"electrons_per_atom": 2.2, "centre_eV": -3.59, "lower_mark_eV": -7.9, "upper_mark_eV": -1.3}, "C 2p": {"electrons_per_atom": 2.7, "centre_eV": -5.38, "lower_mark_eV": -9.0, "upper_mark_eV": -2.0}, "O 2p": {"electrons_per_atom": 4.4, "centre_eV": -6.55, "lower_mark_eV": -9.2, "upper_mark_eV": -3.6}}, "shares_within_0.3_eV_of_the_valence_band_top_percent": {"B 2p": 49, "Fe 3d": 24, "C 2p": 19, "H 1s": 3, "O 2p": 1, "the rest": 4}, "shares_within_0.3_eV_of_the_conduction_band_bottom_percent": {"Fe 3d": 49, "C 2p": 26, "B 2p": 8, "H 1s": 5, "O 2p": 1, "the rest": 10}, "shares_of_the_highest_filled_state_percent": {"B 2p": 47, "Fe 3d": 24, "C 2p": 22, "H 1s": 3, "O 2p": 1, "the rest": 4}, "shares_of_the_lowest_empty_state_percent": {"Fe 3d": 49, "C 2p": 26, "B 2p": 8, "H 1s": 5, "O 2p": 1, "the rest": 11}}, "ground_state": {"method": "r²SCAN+rVV10", "program": "our DFT code", "energy_above_hull_meV_per_atom": 280, "magnetic_order": "none"}, "notes_on_the_results": {"notes": ["The remaining notes are on the crystal's structure and ground state.", "Its volume ends 8% smaller than in the measured structure from which it began. The calculation leaves out thermal and zero-point expansion."]}, "run_times": {"this_property": ["Our DFT code, r²SCAN+rVV10 single point with density of states (76 atoms, 36 k-points, 270-point k-mesh for the density of states): 4.1 min on 16 vCPUs (Intel Xeon)."]}}